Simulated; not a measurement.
{"formula": "BiSI", "space_group": "Pnma", "property": "the gap in a hybrid made for molecules, with unscreened exchange at long range", "method": {"name": "a long-range corrected hybrid, starting from the crystal as relaxed in r²SCAN+rVV10", "program": "dft", "settings": {"hybrid": "CAM-B3LYP"}, "run_in": "CAM-B3LYP", "as_run": ["The DFT code calculated the crystal as relaxed in r²SCAN+rVV10, with no atom moved, in CAM-B3LYP, which has 19% exact exchange at short range and 65% at long range, with parameters fitted to molecules."], "in_general": "CAM-B3LYP (Yanai et al., 2004) and LC-ωPBE (Vydrov and Scuseria, 2006) lack a crystal's screening. Spin–orbit coupling and zero-point motion are left out. Allowing for those, in our tests CAM-B3LYP's gaps were 1 to 3 eV too wide in semiconductors and main-group oxides, and LC-ωPBE's 4 to 5, reaching 5 and 7 with partly filled d shells. CAM-B3LYP was within about 1 eV in alkali halides and alkaline-earth fluorides. The DFT code gives the levels and the moments. Our own scripts find the band edges, taking levels between the k-mesh's points from a like hybrid of shorter range.", "caveats": ["Spin–orbit coupling, which is left out, may narrow this gap. In our tests on 266 insulators with bismuth, pooled over methods from PBE and r²SCAN to hybrids and G₀W₀, it took 0.45 eV off the gap in the median, and up to 1.7."]}, "notes": ["The DFT code calculated the crystal as relaxed in r²SCAN+rVV10, with no atom moved, in CAM-B3LYP, which has 19% exact exchange at short range and 65% at long range, with parameters fitted to molecules."], "values": {"band_gap_by_CAM-B3LYP_in_eV": 4.96}, "structure": {"cell": {"a": 8.578, "b": 4.174, "c": 10.357}, "sites": [["Bi", "4c", 0.1298, 0.25, 0.1232], ["S", "4c", 0.3409, 0.25, 0.4521], ["I", "4c", 0.5094, 0.25, 0.8287]], "relaxed_in": "r²SCAN+rVV10", "starting_structure": "a measured one from the Crystallography Open Database"}, "notes_on_the_results": {"notes": ["Band gap (CAM-B3LYP): 4.96 eV, indirect, from a point near k = (0, 0, 0.41) to a point near k = (0.25, 0, 0.42). At their nearest, the two edges' k-points lie 0.18 Å⁻¹ apart. The least direct gap is 4.99 eV, at a point near k = (0.21, 0, 0.4). Spin–orbit coupling, which is left out, may narrow this gap. In our tests on 266 insulators with bismuth, pooled over methods from PBE and r²SCAN to hybrids and G₀W₀, it took 0.45 eV off the gap in the median, and up to 1.7. r²SCAN+rVV10's own gap is 2.07 eV, and its least direct gap is 2.09 eV. Here k is in the reciprocal axes of the conventional cell."]}, "run_times": {"this_calculation": ["CAM-B3LYP single point (12 atoms, 32 k-points): 63 s on 16 vCPUs (AMD EPYC).", "The DFT code, double-range-separated hybrid single point with band energies (12 atoms, 32 k-points, bands at 6 k-points): 2.7 min on 16 vCPUs (Intel Xeon).", "Together these used 61 vCPU-minutes."]}}